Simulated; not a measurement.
{"material": "SrHfO₃/LaScO₃ on LaScO₃(001)", "family": "junctions of perovskite oxides", "design": {"substrate": "LaScO3", "face": "001", "first": "SrHfO3", "second": "LaScO3"}, "junction": "SrHfO₃/LaScO₃ on LaScO₃(001)", "structure": "perovskite", "substrate": "LaScO₃", "face": "(001)", "method": {"program": "dft", "version": "0.2.0 for most permittivities and relaxations of superlattices", "settings": "PAW at 520 eV. Each layer is relaxed in r²SCAN as a strained bulk crystal. Its band edges are those of a dielectric-dependent hybrid, which is PBE0 with its share of exact exchange set once to the inverse of the layer's electronic permittivity in r²SCAN. r²SCAN adds the shifts from a finer k-mesh and from spin–orbit coupling. The potentials at the atoms of an r²SCAN superlattice line up the two layers, whose middles are held while the interfaces relax, and the barriers are the mean of its two interfaces'."}, "check_against_measurements": {"summary": "The barrier for holes was compared with five measured junctions (Schafranek et al., 2011; Treske et al., 2015; Baniecki et al., 2017; Kim et al., 2019; Hoffmann et al., 2026), which are too few for a verdict. Two of the five are photoemission values that their authors think 0.3 and 0.4 eV too small, and two more junctions were left out since laboratories disagree. Its mean error was 0.58 eV in a value, more than the measured values' mean size of 0.34 eV, and 0.43 eV in a change between two junctions, which beats predicting no change (0.73 eV) only through one of the five. Two barriers calculated as 1.1 eV were measured as 0.16 and 0.30 eV, and one calculated as −0.54 eV as 0.15 eV. HSE06, which hadn't been chosen beforehand, did better on the same five, with 0.37 eV in a value and 0.16 eV in a change. The barrier for electrons did worse than predicting no change, with a mean error of 1.2 eV on six junctions, whose values were derived from valence offsets and gaps, or from tunnelling fits that their authors call underestimates (Kim et al., 2017 and 2019; Cho et al., 2021). Alloys and the gaps are unchecked.", "properties": {"barrier for holes": {"bar": "missed, with too few cases, an error in a change of 0.43 eV, against a bar of 0.35 and 0.73 for predicting no change, and an error in a value of 0.58 eV, against a bar of 0.17", "least_change_taken_as_resolved": "0.75 eV"}}, "failed": {"barrier for electrons": "an error in a change of 0.83 eV, against a bar of 0.13 and 0.27 for predicting no change"}}, "warnings": "An alloy is one small ordered cell, the interfaces are undoped, and the atoms don't vibrate. Whether a layer could be grown, or would relax its strain, separate or take another structure, is untested. Each bulk layer keeps a centre of inversion, so a ferroelectric is calculated unpolarised. The superlattice's free planes can polarise. In five junctions with a titanate, barring their moves in the plane changed the r²SCAN line-up by up to 0.05 eV. Relaxed in the DFT code's r²SCAN, eleven alloys' lattice constants lay from 0.1% below to 0.8% above the interpolated ones, so an alloy's strains can be out by that much. Two B cations in equal amounts are in rock-salt order, whose gap may be far from a random alloy's. The layers share an AO plane at one interface and a BO₂ plane at the other, and the barriers are the mean of the two. Those planes leave no charge even where the cations' valences differ, so any electron gas is left out.", "definitions": "The barrier for electrons is the second layer's conduction edge less the first's, and that for holes is the first's valence edge less the second's. Of the four methods, the last is the result, and the only one that the check against measurements speaks of. The substrate only sets the lattice in the plane. Strain is positive under tension, against a lattice that in an alloy is interpolated linearly between calculated ones.", "barriers_from_the_first_layer_into_the_second_eV": {"r²SCAN": {"electrons": 0.042, "holes": -0.325}, "HSE06": {"electrons": 0.357, "holes": -0.384}, "dielectric-dependent hybrid": {"electrons": 0.218, "holes": -0.549}, "that hybrid with spin–orbit coupling": {"electrons": 0.283, "holes": -0.517}}, "calculated_alignment": "staggered (type II)", "layers": [{"material": "SrHfO₃", "is_an_ordered_model_of_an_alloy": false, "strains_along_the_cell_vectors_in_the_plane_percent": [-0.81, -0.81], "principal_strains_in_the_plane_percent": [-0.81, -0.81], "strain_along_the_growth_percent": 0.47, "mean_bonds_A": {"Hf–O": 2.076}, "mean_B_O_B_angles_degrees": {"in the plane": 156.7, "across the plane": 158.6}, "electronic_permittivity_r2scan": 4.09, "share_of_exact_exchange": 0.245, "orbitals_of_the_edges_r2scan": {"valence": {"O 2p": 0.978, "Hf 5p": 0.009, "Hf 4f": 0.01}, "conduction": {"O 2p": 0.024, "Hf 5d": 0.975}}, "gap_eV": {"r²SCAN": 4.719, "HSE06": 5.802, "dielectric-dependent hybrid": 6.503, "that hybrid with spin–orbit coupling": 6.402}, "structure_before_relaxing_A": {"symbols": ["O", "O", "O", "O", "O", "O", "O", "O", "O", "O", "O", "O", "Hf", "Hf", "Hf", "Hf", "Sr", "Sr", "Sr", "Sr"], "cell": [[5.733, 0.0, 0.0], [0.0, 5.733, 0.0], [0.0, 0.0, 8.214141]], "positions": [[1.289925, 1.576575, -0.205357], [4.156425, 1.289925, 0.205357], [1.576575, 4.443075, -0.205357], [4.443075, 4.156425, 0.205357], [0.286645, 0.0, 2.053535], [2.579855, 2.8665, 2.053535], [1.289925, 1.576575, 4.312428], [4.156425, 1.289925, 3.901713], [1.576575, 4.443075, 4.312428], [4.443075, 4.156425, 3.901713], [-0.286645, 0.0, 6.160606], [3.153145, 2.8665, 6.160606], [0.0, 0.0, 0.0], [2.8665, 2.8665, 0.0], [0.0, 0.0, 4.107071], [2.8665, 2.8665, 4.107071], [2.8665, 0.0, 2.053535], [0.0, 2.8665, 2.053535], [2.8665, 0.0, 6.160606], [0.0, 2.8665, 6.160606]]}, "structure_after_relaxing_A": {"symbols": ["O", "O", "O", "O", "O", "O", "O", "O", "O", "O", "O", "O", "Hf", "Hf", "Hf", "Hf", "Sr", "Sr", "Sr", "Sr"], "cell": [[5.733, 0.0, 0.0], [0.0, 5.733, 0.0], [0.0, 0.0, 8.21245]], "positions": [[1.218641, 1.648322, 7.925944], [4.085141, 1.218178, 0.286506], [1.647859, 4.514822, 7.925944], [4.514359, 4.084678, 0.286506], [0.37911, 0.082643, 2.053112], [2.48739, 2.949143, 2.053112], [1.218641, 1.648322, 4.392731], [4.085141, 1.218178, 3.819719], [1.647859, 4.514822, 4.392731], [4.514359, 4.084678, 3.819719], [5.35389, -0.082643, 6.159337], [3.24561, 2.783857, 6.159337], [0.0, -0.0, 0.0], [2.8665, 2.8665, 0.0], [0.0, -0.0, 4.106225], [2.8665, 2.8665, 4.106225], [2.893472, -0.150246, 2.053112], [-0.026972, 2.716254, 2.053112], [2.839528, 0.150246, 6.159337], [0.026972, 3.016746, 6.159337]]}}, {"material": "LaScO₃", "is_an_ordered_model_of_an_alloy": false, "strains_along_the_cell_vectors_in_the_plane_percent": [0.0, 0.0], "principal_strains_in_the_plane_percent": [0.0, 0.0], "strain_along_the_growth_percent": -0.12, "mean_bonds_A": {"Sc–O": 2.104}, "mean_B_O_B_angles_degrees": {"in the plane": 149.3, "across the plane": 147.5}, "electronic_permittivity_r2scan": 4.64, "share_of_exact_exchange": 0.216, "orbitals_of_the_edges_r2scan": {"valence": {"O 2p": 0.96, "La 5p": 0.011, "La 5d": 0.019, "La 4f": 0.006}, "conduction": {"O 2p": 0.022, "Sc 3d": 0.63, "La 5d": 0.099, "La 4f": 0.249}}, "gap_eV": {"r²SCAN": 4.437, "HSE06": 5.776, "dielectric-dependent hybrid": 6.172, "that hybrid with spin–orbit coupling": 6.168}, "structure_before_relaxing_A": {"symbols": ["O", "O", "O", "O", "O", "O", "O", "O", "O", "O", "O", "O", "Sc", "Sc", "Sc", "Sc", "La", "La", "La", "La"], "cell": [[5.733, 0.0, 0.0], [0.0, 5.733, 0.0], [0.0, 0.0, 8.107]], "positions": [[1.289925, 1.576575, -0.202692], [4.156425, 1.289925, 0.202692], [1.576575, 4.443075, -0.202692], [4.443075, 4.156425, 0.202692], [0.286626, 0.0, 2.02675], [2.579874, 2.8665, 2.02675], [1.289925, 1.576575, 4.256192], [4.156425, 1.289925, 3.850808], [1.576575, 4.443075, 4.256192], [4.443075, 4.156425, 3.850808], [-0.286626, 0.0, 6.08025], [3.153126, 2.8665, 6.08025], [0.0, 0.0, 0.0], [2.8665, 2.8665, 0.0], [0.0, 0.0, 4.0535], [2.8665, 2.8665, 4.0535], [2.8665, 0.0, 2.02675], [0.0, 2.8665, 2.02675], [2.8665, 0.0, 6.08025], [0.0, 2.8665, 6.08025]]}, "structure_after_relaxing_A": {"symbols": ["O", "O", "O", "O", "O", "O", "O", "O", "O", "O", "O", "O", "Sc", "Sc", "Sc", "Sc", "La", "La", "La", "La"], "cell": [[5.733, 0.0, 0.0], [0.0, 5.733, 0.0], [0.0, 0.0, 8.097501]], "positions": [[1.182107, 1.69116, 7.6738], [4.048607, 1.17534, 0.423701], [1.684393, 4.55766, 7.6738], [4.550893, 4.04184, 0.423701], [0.56364, 0.175148, 2.024375], [2.30286, 3.041648, 2.024375], [1.182107, 1.69116, 4.472452], [4.048607, 1.17534, 3.625049], [1.684393, 4.55766, 4.472452], [4.550893, 4.04184, 3.625049], [5.16936, -0.175148, 6.073126], [3.43014, 2.691352, 6.073126], [0.0, 0.0, -0.0], [2.8665, 2.8665, -0.0], [0.0, 0.0, 4.048751], [2.8665, 2.8665, 4.048751], [2.921745, -0.229547, 2.024375], [-0.055245, 2.636953, 2.024375], [2.811255, 0.229547, 6.073126], [0.055245, 3.096047, 6.073126]]}}], "superlattice": {"thicknesses_A": {"LaScO₃": 22.3, "SrHfO₃": 26.7}, "atoms_held": [1, 3, 6, 8, 11, 14, 17, 20, 23, 26, 29, 31, 34, 36, 39, 42, 45, 48, 51, 53, 56, 59, 63, 66, 70, 73, 76, 79, 82, 85, 89, 92, 95, 98, 102, 105, 108, 111, 115, 118], "structure_before_relaxing_A": {"symbols": ["O", "O", "O", "O", "O", "O", "O", "O", "O", "O", "O", "O", "O", "O", "O", "O", "O", "O", "O", "O", "O", "O", "O", "O", "O", "O", "O", "O", "O", "O", "O", "O", "O", "Sc", "Sc", "Sc", "Sc", "Sc", "Sc", "Sc", "Sc", "Sc", "Sc", "Sc", "La", "La", "La", "La", "La", "La", "La", "La", "La", "La", "La", "O", "O", "O", "O", "O", "O", "O", "O", "O", "O", "O", "O", "O", "O", "O", "O", "O", "O", "O", "O", "O", "O", "O", "O", "O", "O", "O", "O", "O", "O", "O", "O", "O", "O", "O", "O", "O", "O", "O", "Hf", "Hf", "Hf", "Hf", "Hf", "Hf", "Hf", "Hf", "Hf", "Hf", "Hf", "Hf", "Hf", "Sr", "Sr", "Sr", "Sr", "Sr", "Sr", "Sr", "Sr", "Sr", "Sr", "Sr", "Sr", "Sr"], "cell": [[5.733, 0.0, 0.0], [0.0, 5.733, 0.0], [0.0, 0.0, 48.95859]], "positions": [[1.182107, 1.69116, 48.534889], [1.182107, 1.69116, 7.6738], [1.182107, 1.69116, 15.771301], [4.048607, 1.17534, 8.521202], [4.048607, 1.17534, 16.618703], [1.684393, 4.55766, 48.534889], [1.684393, 4.55766, 7.6738], [1.684393, 4.55766, 15.771301], [4.550893, 4.04184, 8.521202], [4.550893, 4.04184, 16.618703], [0.56364, 0.175148, 2.024375], [0.56364, 0.175148, 10.121876], [0.56364, 0.175148, 18.219377], [2.30286, 3.041648, 2.024375], [2.30286, 3.041648, 10.121876], [2.30286, 3.041648, 18.219377], [1.182107, 1.69116, 4.472452], [1.182107, 1.69116, 12.569953], [1.182107, 1.69116, 20.667454], [4.048607, 1.17534, 3.625049], [4.048607, 1.17534, 11.72255], [4.048607, 1.17534, 19.820051], [1.684393, 4.55766, 4.472452], [1.684393, 4.55766, 12.569953], [1.684393, 4.55766, 20.667454], [4.550893, 4.04184, 3.625049], [4.550893, 4.04184, 11.72255], [4.550893, 4.04184, 19.820051], [5.16936, 5.557852, 6.073126], [5.16936, 5.557852, 14.170627], [3.43014, 2.691352, 6.073126], [3.43014, 2.691352, 14.170627], [3.43014, 2.691352, 22.268128], [-0.0, -0.0, -0.0], [-0.0, -0.0, 8.097501], [-0.0, -0.0, 16.195002], [2.8665, 2.8665, 8.097501], [2.8665, 2.8665, 16.195002], [-0.0, -0.0, 4.048751], [-0.0, -0.0, 12.146252], [-0.0, -0.0, 20.243753], [2.8665, 2.8665, 4.048751], [2.8665, 2.8665, 12.146252], [2.8665, 2.8665, 20.243753], [2.921745, 5.503453, 2.024375], [2.921745, 5.503453, 10.121876], [2.921745, 5.503453, 18.219377], [5.677755, 2.636953, 2.024375], [5.677755, 2.636953, 10.121876], [5.677755, 2.636953, 18.219377], [2.811255, 0.229547, 6.073126], [2.811255, 0.229547, 14.170627], [0.055245, 3.096047, 6.073126], [0.055245, 3.096047, 14.170627], [0.055245, 3.096047, 22.268128], [1.218641, 1.648322, 24.034734], [1.218641, 1.648322, 32.247184], [1.218641, 1.648322, 40.459634], [4.085141, 1.218178, 24.607746], [4.085141, 1.218178, 32.820196], [4.085141, 1.218178, 41.032646], [4.085141, 1.218178, 0.286506], [1.647859, 4.514822, 24.034734], [1.647859, 4.514822, 32.247184], [1.647859, 4.514822, 40.459634], [4.514359, 4.084678, 24.607746], [4.514359, 4.084678, 32.820196], [4.514359, 4.084678, 41.032646], [4.514359, 4.084678, 0.286506], [0.37911, 0.082643, 26.374352], [0.37911, 0.082643, 34.586802], [0.37911, 0.082643, 42.799252], [2.48739, 2.949143, 26.374352], [2.48739, 2.949143, 34.586802], [2.48739, 2.949143, 42.799252], [1.218641, 1.648322, 28.713971], [1.218641, 1.648322, 36.926421], [1.218641, 1.648322, 45.138871], [4.085141, 1.218178, 28.140959], [4.085141, 1.218178, 36.353409], [4.085141, 1.218178, 44.565859], [1.647859, 4.514822, 28.713971], [1.647859, 4.514822, 36.926421], [1.647859, 4.514822, 45.138871], [4.514359, 4.084678, 28.140959], [4.514359, 4.084678, 36.353409], [4.514359, 4.084678, 44.565859], [5.35389, 5.650357, 22.268127], [5.35389, 5.650357, 30.480577], [5.35389, 5.650357, 38.693027], [5.35389, 5.650357, 46.905477], [3.24561, 2.783857, 30.480577], [3.24561, 2.783857, 38.693027], [3.24561, 2.783857, 46.905477], [-0.0, -0.0, 24.32124], [-0.0, -0.0, 32.53369], [-0.0, -0.0, 40.74614], [2.8665, 2.8665, 24.32124], [2.8665, 2.8665, 32.53369], [2.8665, 2.8665, 40.74614], [2.8665, 2.8665, 0.0], [-0.0, -0.0, 28.427465], [-0.0, -0.0, 36.639915], [-0.0, -0.0, 44.852365], [2.8665, 2.8665, 28.427465], [2.8665, 2.8665, 36.639915], [2.8665, 2.8665, 44.852365], [2.893472, 5.582754, 26.374352], [2.893472, 5.582754, 34.586802], [2.893472, 5.582754, 42.799252], [5.706028, 2.716254, 26.374352], [5.706028, 2.716254, 34.586802], [5.706028, 2.716254, 42.799252], [2.839528, 0.150246, 22.268127], [2.839528, 0.150246, 30.480577], [2.839528, 0.150246, 38.693027], [2.839528, 0.150246, 46.905477], [0.026972, 3.016746, 30.480577], [0.026972, 3.016746, 38.693027], [0.026972, 3.016746, 46.905477]]}, "structure_after_relaxing_A": {"symbols": ["O", "O", "O", "O", "O", "O", "O", "O", "O", "O", "O", "O", "O", "O", "O", "O", "O", "O", "O", "O", "O", "O", "O", "O", "O", "O", "O", "O", "O", "O", "O", "O", "O", "Sc", "Sc", "Sc", "Sc", "Sc", "Sc", "Sc", "Sc", "Sc", "Sc", "Sc", "La", "La", "La", "La", "La", "La", "La", "La", "La", "La", "La", "O", "O", "O", "O", "O", "O", "O", "O", "O", "O", "O", "O", "O", "O", "O", "O", "O", "O", "O", "O", "O", "O", "O", "O", "O", "O", "O", "O", "O", "O", "O", "O", "O", "O", "O", "O", "O", "O", "O", "Hf", "Hf", "Hf", "Hf", "Hf", "Hf", "Hf", "Hf", "Hf", "Hf", "Hf", "Hf", "Hf", "Sr", "Sr", "Sr", "Sr", "Sr", "Sr", "Sr", "Sr", "Sr", "Sr", "Sr", "Sr", "Sr"], "cell": [[5.733, 0.0, 0.0], [0.0, 5.733, 0.0], [0.0, 0.0, 48.95859]], "positions": [[1.178756, 1.709922, 48.677836], [1.182107, 1.69116, 7.6738], [1.179383, 1.693576, 15.766529], [4.048607, 1.17534, 8.521202], [4.043465, 1.174996, 16.617734], [1.713412, 4.561031, 48.677922], [1.684393, 4.55766, 7.6738], [1.682693, 4.560493, 15.770916], [4.550893, 4.04184, 8.521202], [4.547645, 4.047098, 16.626641], [0.538889, 0.163235, 2.03481], [0.56364, 0.175148, 10.121876], [0.557094, 0.182191, 18.215746], [2.334801, 3.009929, 2.020752], [2.30286, 3.041648, 10.121876], [2.309666, 3.033571, 18.211148], [1.179092, 1.694127, 4.464488], [1.182107, 1.69116, 12.569953], [1.137382, 1.717257, 20.62294], [4.044333, 1.172848, 3.63037], [4.048607, 1.17534, 11.72255], [4.047355, 1.192376, 19.821377], [1.692605, 4.560189, 4.457713], [1.684393, 4.55766, 12.569953], [1.60962, 4.498318, 20.608274], [4.553461, 4.032681, 3.631414], [4.550893, 4.04184, 11.72255], [4.527952, 4.049287, 19.866469], [5.168948, 5.553786, 6.074355], [5.16936, 5.557852, 14.170627], [3.429679, 2.68972, 6.074529], [3.43014, 2.691352, 14.170627], [3.378833, 2.774143, 22.308954], [0.020955, -0.008656, -0.037395], [0.0, 0.0, 8.097501], [-0.003574, 0.005146, 16.195955], [2.8665, 2.8665, 8.097501], [2.865153, 2.868025, 16.196141], [-0.007257, -0.005939, 4.046011], [0.0, 0.0, 12.146252], [0.004474, 0.006739, 20.234831], [2.876039, 2.867039, 4.061523], [2.8665, 2.8665, 12.146252], [2.834506, 2.861044, 20.234284], [2.897059, 5.52257, 2.025744], [2.921745, 5.503453, 10.121876], [2.914784, 5.50966, 18.22677], [5.681716, 2.625607, 2.022924], [5.677755, 2.636953, 10.121876], [5.672451, 2.648472, 18.234183], [2.811255, 0.226593, 6.074239], [2.811255, 0.229547, 14.170627], [0.056364, 3.093297, 6.073258], [0.055245, 3.096047, 14.170627], [0.036086, 3.100846, 22.175105], [1.18109, 1.694319, 23.95138], [1.218641, 1.648322, 32.247184], [1.219057, 1.645213, 40.454046], [4.074618, 1.228721, 24.662193], [4.085141, 1.218178, 32.820196], [4.083595, 1.21691, 41.030854], [4.067125, 1.227881, 0.428264], [1.617362, 4.503726, 23.984985], [1.647859, 4.514822, 32.247184], [1.645979, 4.51151, 40.455573], [4.507997, 4.095736, 24.646585], [4.514359, 4.084678, 32.820196], [4.511798, 4.082592, 41.031722], [4.503784, 4.066593, 0.426868], [0.405327, 0.105971, 26.372768], [0.37911, 0.082643, 34.586802], [0.381041, 0.083324, 42.797892], [2.466767, 2.957021, 26.373384], [2.48739, 2.949143, 34.586802], [2.479527, 2.945148, 42.796062], [1.221266, 1.652647, 28.723738], [1.218641, 1.648322, 36.926421], [1.222063, 1.644828, 45.145979], [4.093251, 1.232764, 28.137347], [4.085141, 1.218178, 36.353409], [4.085019, 1.222648, 44.550645], [1.645604, 4.518896, 28.717215], [1.647859, 4.514822, 36.926421], [1.643254, 4.506021, 45.140794], [4.504506, 4.101733, 28.13138], [4.514359, 4.084678, 36.353409], [4.504313, 4.085997, 44.547844], [5.284967, 5.583795, 22.311125], [5.353567, 5.651917, 30.478604], [5.35389, 5.650357, 38.693027], [5.32318, 5.622087, 46.891961], [3.247207, 2.78789, 30.479081], [3.24561, 2.783857, 38.693027], [3.270767, 2.766509, 46.905662], [-0.021988, 0.022819, 24.316933], [0.0, 0.0, 32.53369], [0.000204, -0.001848, 40.75169], [2.875947, 2.878066, 24.317415], [2.8665, 2.8665, 32.53369], [2.864917, 2.864582, 40.742699], [2.838648, 2.862701, -0.039287], [0.003796, 0.006407, 28.426429], [0.0, 0.0, 36.639915], [-0.009717, 0.000205, 44.868209], [2.862818, 2.869716, 28.42747], [2.8665, 2.8665, 36.639915], [2.865621, 2.864357, 44.835914], [2.89808, 5.577267, 26.397649], [2.893472, 5.582754, 34.586802], [2.890531, 5.580135, 42.79585], [5.697761, 2.721245, 26.387352], [5.706028, 2.716254, 34.586802], [5.701686, 2.711, 42.797022], [2.812791, 0.185433, 22.201652], [2.840068, 0.153006, 30.486837], [2.839528, 0.150246, 38.693027], [2.832418, 0.151043, 46.886179], [0.026708, 3.021014, 30.487478], [0.026972, 3.016746, 38.693027], [0.033319, 3.038986, 46.892005]]}}, "run_times": ["r²SCAN relaxation of a strained layer in the DFT code, 4 runs (20 atoms): 38 to 63 s each on 16 vCPUs (AMD EPYC, Intel Xeon).", "r²SCAN bands and permittivity of a strained layer in the DFT code, 2 runs (20 atoms): 61 to 127 s each on 16 vCPUs (AMD EPYC).", "r²SCAN, HSE06, dielectric-dependent hybrid and spin–orbit levels of a strained layer in the DFT code, 2 runs (20 atoms): 123 to 133 s each on 16 vCPUs (AMD EPYC).", "r²SCAN relaxation of the superlattice (120 atoms): 203 s on 16 vCPUs (AMD EPYC)."]}